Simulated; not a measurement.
{"material": "amorphous C₄₂H₃₆Si₂₂ at 2.080 g/cm³", "family": "covalent amorphous films", "design": {"base": "C", "second": "Si", "second_percent": 22, "third": "H", "third_percent": 36, "fourth": null, "fourth_percent": 0, "packing": 89}, "nominal_atomic_percent": {"C": 42.0, "H": 36.0, "Si": 22.0}, "method": "One cell of this glass, which learned potentials quenched from the melt and DFT then relaxed. One cell's values scatter about the glass's. Springs hindered gas molecules from forming while it was hot, and where there is Si they also hinder any O from bonding to C or H. The density is an input. So fast a quench leaves far more dangling bonds than a real film has, and the composition may really crystallise or unmix. VASP then calculated the cells in r²SCAN+rVV10 at one k-point, without spin. A cell counts as relaxed if no force is over 0.15 eV/Å. A learned potential proposes how the ions follow a strain or a field, and directions in which it slides are pinned. That can leave one cell's modulus a fifth too high. The moduli are Voigt's averages, an upper bound. Neighbours are counted within 0.4 Å of the sum of their covalent radii but not across four-membered rings, and their means are over the atoms other than hydrogen. The mean bond length averages each kind of bond's median, and leaves out bonds to hydrogen. The formation energy is from the elements' crystals and molecules, whose runs had their own cutoff and k-meshes, with no correction. The electrons' responses are plain r²SCAN's. The spectrum is of independent electrons on a finer mesh, with the empty bands raised by HSE06's shift. The index is at 633 nm, from ε∞ in a finite field, with that spectrum's dispersion. A defect's absorption can pull a cell's index below √ε∞.", "check_against_measurements": {"summary": "Against measurements on deposited films, at their measured densities, this method's mean error, and its root-mean-square error in a change, were: Young's modulus 15% high and 31% (9 cases, and 4 with no value); index 31% high and 76% (10 cases, and 7 with no value); dielectric constant κ 4% low and 23% (13 cases, and 1 with no value). Over amorphous materials of all sorts, they were 1% high and 2% for 50 bond lengths, and 1% high and 13% for 53 coordination numbers. The index did no better than predicting no change. No formation energy or thermal conductivity was compared.", "properties": {"Young's modulus": {"bar": "missed, with an error in a change of 31%, against a bar of 22% and 143% for predicting no change", "least_change_taken_as_resolved": "37%"}, "dielectric constant κ": {"bar": "missed, with an error in a change of 23%, against a bar of 15% and 40% for predicting no change", "least_change_taken_as_resolved": "27%"}, "mean bond length": {"bar": "missed, with an error in a change of 2.7% among films, against a bar of 2% and 22% for predicting no change", "least_change_taken_as_resolved": "4%"}, "mean coordination number": {"bar": "missed, with an error in a change of 13% (15% among films), against a bar of 10% and 69% for predicting no change", "least_change_taken_as_resolved": "17%"}}, "failed": {"refractive index": "an error in a change of 76%, against a bar of 3.5% and 18% for predicting no change"}}, "atoms_in_the_cell": {"C": 56, "H": 48, "Si": 29}, "density_g_per_cm3": 2.08, "youngs_modulus_gpa": 127.528, "mean_coordination": 3.976, "mean_bond_length_angstrom": 1.824, "formation_energy_ev_per_atom": 0.07, "pressure_gpa": -0.714, "bulk_modulus_gpa": 77.069, "shear_modulus_gpa": 52.086, "failures": [], "structure_from_the_learned_potential": {"cubic_cell_side_angstrom": 10.702, "positions_angstrom": {"C": [[2.029, 3.785, 8.728], [3.82, 2.908, 4.151], [9.932, 4.09, 9.584], [9.301, 7.702, 8.921], [8.381, 8.735, 8.682], [5.97, 0.783, 7.662], [1.029, 6.363, 4.597], [2.23, 0.102, 1.674], [4.72, 2.26, 0.241], [10.543, 1.224, 7.989], [2.461, 0.638, 9.262], [2.183, 6.664, 6.836], [7.317, 2.972, 6.311], [9.315, 6.947, 6.35], [7.709, 8.888, 2.931], [7.694, 2.34, 0.899], [7.391, 1.153, 8.091], [10.151, 4.189, 6.804], [4.719, 9.841, 9.854], [1.746, 7.382, 5.495], [6.066, 4.956, 0.483], [1.287, 4.087, 1.032], [6.979, 1.783, 5.326], [9.673, 7.169, 1.25], [5.328, 3.321, 7.868], [4.013, 9.201, 7.224], [7.39, 8.765, 7.434], [9.926, 2.042, 4.819], [1.0, 10.476, 5.142], [3.403, 6.749, 1.277], [4.257, 6.953, 5.39], [3.076, 7.815, 4.846], [3.908, 5.527, 5.559], [0.952, 9.036, 7.814], [6.16, 4.89, 3.735], [7.885, 6.514, 6.026], [2.493, 0.049, 4.838], [6.823, 7.487, 6.635], [4.278, 6.236, 8.881], [7.702, 2.619, 7.867], [6.755, 3.535, 8.747], [9.753, 6.822, 7.841], [9.099, 4.895, 4.186], [7.237, 5.03, 8.629], [1.897, 2.232, 6.484], [0.105, 9.629, 10.51], [9.485, 8.381, 5.808], [2.801, 5.289, 6.481], [5.988, 3.806, 6.473], [1.252, 6.617, 9.83], [6.976, 7.629, 3.5], [9.822, 10.134, 0.924], [5.377, 9.788, 4.863], [8.343, 9.357, 6.304], [5.002, 1.833, 8.103], [3.288, 9.005, 9.984]], "H": [[8.182, 3.037, 1.586], [8.48, 1.911, 0.279], [10.197, 0.314, 1.451], [10.653, 2.458, 4.105], [2.679, 0.004, 3.769], [7.98, 9.225, 9.573], [3.919, 3.003, 0.317], [2.582, 7.221, 1.827], [0.44, 10.51, 4.205], [1.801, 10.066, 2.353], [7.513, 0.917, 9.161], [8.882, 10.466, 0.472], [7.755, 9.705, 3.654], [2.975, 3.46, 3.724], [9.349, 3.946, 10.492], [5.526, 5.461, 3.056], [1.742, 5.635, 4.197], [1.773, 1.07, 1.89], [4.791, 1.794, 1.23], [6.947, 2.187, 4.306], [10.494, 8.841, 3.174], [6.941, 5.278, 1.059], [6.513, 7.411, 9.992], [3.298, 0.175, 1.88], [4.332, 7.188, 1.644], [7.783, 1.048, 5.316], [3.02, 7.757, 3.757], [7.28, 1.527, 1.501], [3.39, 5.694, 1.534], [2.339, 3.909, 1.253], [8.128, 0.552, 7.584], [9.517, 4.546, 3.243], [0.915, 4.792, 1.777], [10.281, 6.472, 1.827], [6.592, 4.092, 3.125], [7.745, 9.643, 5.446], [4.332, 2.388, 3.335], [8.726, 6.681, 1.015], [7.081, 9.288, 2.126], [5.213, 5.021, 1.148], [0.601, 6.868, 3.721], [9.325, 8.298, 4.731], [0.762, 3.138, 1.171], [8.821, 10.273, 6.638], [5.498, 10.031, 3.801], [9.38, 1.283, 4.26], [6.286, 7.307, 2.717], [5.343, 9.689, 0.038]], "Si": [[6.027, 6.053, 9.688], [5.63, 9.705, 8.091], [9.603, 2.796, 8.214], [1.655, 1.921, 8.332], [4.97, 4.169, 4.944], [3.919, 7.334, 7.283], [9.421, 8.757, 2.168], [9.113, 5.192, 8.371], [8.956, 3.49, 5.448], [7.603, 6.0, 4.229], [10.244, 5.637, 5.42], [10.516, 7.726, 10.399], [0.929, 7.142, 8.089], [0.606, 8.882, 5.989], [5.889, 7.972, 5.074], [6.336, 3.192, 10.608], [5.509, 0.761, 5.836], [3.308, 1.641, 5.432], [1.482, 3.971, 6.9], [10.343, 10.074, 8.698], [6.676, 5.572, 6.987], [3.729, 4.53, 8.213], [2.639, 9.665, 8.349], [1.939, 10.193, 10.669], [0.99, 4.686, 9.98], [0.366, 1.258, 6.09], [3.085, 7.149, 10.181], [4.233, 1.046, 9.601], [3.655, 9.477, 5.397]]}}, "structure_relaxed_by_dft": {"cubic_cell_side_angstrom": 10.702, "positions_angstrom": {"C": [[1.994, 3.787, 8.692], [3.888, 2.866, 4.136], [9.885, 4.225, 9.615], [9.232, 7.496, 9.046], [8.47, 8.76, 8.72], [6.012, 0.785, 7.649], [1.045, 6.334, 4.602], [2.208, 0.113, 1.668], [4.69, 2.189, 0.239], [10.515, 1.312, 7.979], [2.443, 0.633, 9.251], [2.196, 6.644, 6.841], [7.334, 3.02, 6.294], [9.318, 6.911, 6.359], [7.735, 8.921, 2.943], [7.667, 2.347, 0.898], [7.42, 1.214, 8.085], [10.34, 4.075, 6.593], [4.711, 9.814, 9.842], [1.764, 7.349, 5.496], [5.923, 4.899, 0.525], [1.314, 4.077, 0.995], [6.984, 1.823, 5.319], [9.739, 7.195, 1.321], [5.332, 3.33, 7.873], [4.026, 9.2, 7.229], [7.443, 8.749, 7.46], [9.917, 1.957, 4.727], [1.002, 10.457, 5.15], [3.403, 6.832, 1.3], [4.277, 6.941, 5.394], [3.086, 7.802, 4.852], [3.902, 5.518, 5.51], [0.919, 9.016, 7.818], [6.167, 4.917, 3.712], [7.896, 6.488, 6.025], [2.495, 0.025, 4.835], [6.838, 7.492, 6.656], [4.209, 6.239, 8.904], [7.699, 2.696, 7.836], [6.707, 3.564, 8.743], [9.804, 6.705, 7.796], [9.115, 4.9, 4.136], [7.108, 5.096, 8.725], [1.963, 2.184, 6.463], [0.103, 9.624, 10.502], [9.48, 8.339, 5.809], [2.811, 5.269, 6.456], [5.986, 3.862, 6.479], [1.276, 6.627, 9.835], [7.016, 7.645, 3.481], [9.818, 10.154, 0.905], [5.384, 9.786, 4.83], [8.353, 9.335, 6.313], [4.982, 1.835, 8.068], [3.288, 9.006, 9.97]], "H": [[8.142, 3.064, 1.58], [8.459, 1.916, 0.281], [10.185, 0.363, 1.397], [10.669, 2.362, 4.023], [2.682, 10.616, 3.769], [7.936, 9.12, 9.614], [3.875, 2.925, 0.296], [2.617, 7.416, 1.8], [0.439, 10.5, 4.213], [1.723, 10.101, 2.34], [7.545, 1.007, 9.162], [8.864, 10.446, 0.443], [7.747, 9.739, 3.673], [3.053, 3.38, 3.635], [9.456, 3.799, 10.529], [5.515, 5.496, 3.051], [1.749, 5.601, 4.181], [1.803, 1.106, 1.883], [4.756, 1.731, 1.234], [6.961, 2.206, 4.286], [10.552, 8.911, 3.191], [6.785, 5.262, 1.103], [6.39, 7.398, 10.123], [3.28, 0.131, 1.881], [4.366, 7.243, 1.624], [7.791, 1.085, 5.328], [3.036, 7.731, 3.758], [7.263, 1.533, 1.515], [3.315, 5.806, 1.661], [2.376, 3.97, 1.231], [8.185, 0.627, 7.595], [9.549, 4.607, 3.177], [0.865, 4.714, 1.766], [10.361, 6.518, 1.911], [6.592, 4.117, 3.093], [7.744, 9.626, 5.458], [4.467, 2.343, 3.36], [8.797, 6.681, 1.096], [7.116, 9.321, 2.124], [5.069, 4.892, 1.196], [0.604, 6.85, 3.736], [9.322, 8.255, 4.728], [0.859, 3.081, 1.076], [8.842, 10.259, 6.634], [5.456, 10.03, 3.758], [9.397, 1.16, 4.184], [6.323, 7.331, 2.691], [5.324, 9.703, 0.044]], "Si": [[5.881, 6.048, 9.763], [5.657, 9.708, 8.099], [9.612, 3.045, 8.111], [1.638, 1.919, 8.313], [4.986, 4.171, 4.92], [3.91, 7.326, 7.31], [9.459, 8.804, 2.193], [8.864, 5.644, 8.968], [9.021, 3.455, 5.349], [7.63, 6.001, 4.205], [10.262, 5.593, 5.447], [10.545, 7.71, 10.424], [0.897, 7.104, 8.078], [0.6, 8.855, 5.991], [5.911, 7.979, 5.068], [6.282, 3.162, 10.6], [5.544, 0.748, 5.834], [3.347, 1.596, 5.418], [1.507, 3.925, 6.815], [10.248, 10.036, 8.698], [6.714, 5.6, 7.029], [3.696, 4.521, 8.197], [2.611, 9.658, 8.336], [1.922, 10.2, 10.654], [0.985, 4.722, 9.957], [0.37, 1.276, 6.084], [3.064, 7.159, 10.186], [4.227, 1.034, 9.54], [3.671, 9.467, 5.408]]}}, "run_times": ["melt and quenches on learned NEPs in LAMMPS, and an anneal on PET-MAD-S 1.6, 6 runs (133 to 134 atoms): 8,302 to 13,198 s each on 4 vCPUs (AMD EPYC).", "r²SCAN+rVV10 relaxation in VASP, 5 runs (133 to 134 atoms): 387 to 2,158 s each on 16 vCPUs (AMD EPYC, Intel Xeon).", "r²SCAN response to a field in VASP, 3 runs (133 to 134 atoms): 1,110 to 1,501 s each on 16 vCPUs (AMD EPYC).", "r²SCAN+rVV10 force constants in VASP, 2 runs (133 atoms): 708 to 791 s each on 16 vCPUs (AMD EPYC, Intel Xeon).", "r²SCAN+rVV10 elastic constants in VASP, 5 runs (133 to 134 atoms): 656 to 1,375 s each on 16 vCPUs (AMD EPYC, Intel Xeon).", "HSE06 levels in VASP, 3 runs (133 to 134 atoms): 97 to 156 s each on 16 vCPUs (AMD EPYC).", "r²SCAN optical spectrum in VASP, 3 runs (133 to 134 atoms): 375 to 809 s each on 16 vCPUs (AMD EPYC, Intel Xeon).", "r²SCAN+rVV10 force constants in VASP, with no result: 427 s on 16 vCPUs (AMD EPYC)."]}